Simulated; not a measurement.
{"series": "Competing phases: rutile TiO₂ with n times 1 Ga for Ti and 1 Cl for O, in the lowest arrangement found, stress-free", "what_changes": "the share", "about": "These values are gathered from the members' own records, and the series may have further members that aren't given here. A pair of members is compared in the methods that have both. The methods disagree on it if two put it in opposite orders, each by more than any stated margin, and it's otherwise too close to tell if one is within that margin. Signs are counted likewise. A percentage is null where the mean size is within the margin. Agreement between methods doesn't show that they're right.", "quantities": [{"quantity": "the anatase phase's energy over the rutile one's, in meV per formula unit", "methods_and_checks": [{"for": ["n = 0"], "about": "DFT in VASP at 0 K, in small ordered cells, from structures that the learned potential PET-MAD proposed. Each functional has its own relaxations, but for HSE06, which is on the r²SCAN+rVV10 structures. Of the checks against measurements that bear on such cells, r²SCAN+rVV10 passed none and missed 1, as the members' records say. Every method here puts undoped anatase, brookite and α-PbO₂-type TiO₂ below rutile, though all three are measured to lie above it."}, {"for": ["n = 1 in 16 formula units, Ti₁₅GaO₃₁Cl", "n = 1 in 8 formula units, Ti₇GaO₁₅Cl", "n = 2 in 8 formula units, Ti₆Ga₂O₁₄Cl₂"], "about": "DFT in VASP at 0 K, in small ordered cells, from structures that the learned potential PET-MAD proposed. Each functional has its own relaxations, but for HSE06, which is on the r²SCAN+rVV10 structures. Of the checks against measurements that bear on such cells, r²SCAN+rVV10 passed none and missed 1, as the members' records say. A doped cell is one arrangement in one shape of cell, either of which can decide the sign of a change. Every method here puts undoped anatase, brookite and α-PbO₂-type TiO₂ below rutile, though all three are measured to lie above it."}], "members": [{"member": "n = 0", "r²SCAN+rVV10": -4.3, "PBEsol": -62.8, "LDA": -34.6, "HSE06": -91.3}, {"member": "n = 1 in 16 formula units, Ti₁₅GaO₃₁Cl", "r²SCAN+rVV10": 28.5, "PBEsol": -27.0, "LDA": -1.3, "HSE06": -54.5}, {"member": "n = 1 in 8 formula units, Ti₇GaO₁₅Cl", "note": "The anatase cell ends in another form in the LDA than in r²SCAN+rVV10 and PBEsol, so their values are for different structures, in which some distances differ by about 2.0 Å or more, even at one volume. The functionals end in different forms of the anatase cell, whose framework's bonds number 44 in r²SCAN+rVV10, 44 in PBEsol and 48 in the LDA.", "r²SCAN+rVV10": 59.2, "PBEsol": -1.4, "LDA": 32.2, "HSE06": -41.6}, {"member": "n = 2 in 8 formula units, Ti₆Ga₂O₁₄Cl₂", "note": "From some starts the learned potential relaxed the anatase cell into another structure, which it put about 78 meV per formula unit lower, so that cell is probably only metastable.", "r²SCAN+rVV10": 11.2, "PBEsol": -36.0, "LDA": -15.1, "HSE06": -65.2}], "agreement": {"margin": 1.5, "all methods": {"on_each_member's_sign": {"agree": 1, "disagree": 3}, "on_each_pair's_order": {"agree": 6, "disagree": 0}}, "PBEsol against r²SCAN+rVV10": {"on_each_member's_sign": {"agree": 1, "disagree": 2, "too_close_to_tell": 1}, "on_each_pair's_order": {"agree": 6, "disagree": 0}, "mean_difference": -55.5, "mean_absolute_difference_as_percent_of_the_mean_size": 214.9, "mean_absolute_difference_in_changes_between_members_as_percent_of_their_mean_size": 20.8}, "LDA against r²SCAN+rVV10": {"on_each_member's_sign": {"agree": 2, "disagree": 1, "too_close_to_tell": 1}, "on_each_pair's_order": {"agree": 6, "disagree": 0}, "mean_difference": -28.4, "mean_absolute_difference_as_percent_of_the_mean_size": 109.9, "mean_absolute_difference_in_changes_between_members_as_percent_of_their_mean_size": 7.1}, "HSE06 against r²SCAN+rVV10": {"on_each_member's_sign": {"agree": 1, "disagree": 3}, "on_each_pair's_order": {"agree": 6, "disagree": 0}, "mean_difference": -86.8, "mean_absolute_difference_as_percent_of_the_mean_size": 336.4, "mean_absolute_difference_in_changes_between_members_as_percent_of_their_mean_size": 37.2}}}, {"quantity": "the α-PbO₂-type phase's energy over the rutile one's, in meV per formula unit", "methods_and_checks": [{"for": ["n = 0"], "about": "DFT in VASP at 0 K, in small ordered cells, from structures that the learned potential PET-MAD proposed. Each functional has its own relaxations, but for HSE06, which is on the r²SCAN+rVV10 structures. Of the checks against measurements that bear on such cells, r²SCAN+rVV10 passed none and missed 1, as the members' records say. Every method here puts undoped anatase, brookite and α-PbO₂-type TiO₂ below rutile, though all three are measured to lie above it."}, {"for": ["n = 1 in 16 formula units, Ti₁₅GaO₃₁Cl", "n = 1 in 8 formula units, Ti₇GaO₁₅Cl", "n = 2 in 8 formula units, Ti₆Ga₂O₁₄Cl₂"], "about": "DFT in VASP at 0 K, in small ordered cells, from structures that the learned potential PET-MAD proposed. Each functional has its own relaxations, but for HSE06, which is on the r²SCAN+rVV10 structures. Of the checks against measurements that bear on such cells, r²SCAN+rVV10 passed none and missed 1, as the members' records say. A doped cell is one arrangement in one shape of cell, either of which can decide the sign of a change. Every method here puts undoped anatase, brookite and α-PbO₂-type TiO₂ below rutile, though all three are measured to lie above it."}], "members": [{"member": "n = 0", "r²SCAN+rVV10": -26.6, "PBEsol": -22.4, "LDA": -28.5, "HSE06": -6.2}, {"member": "n = 1 in 16 formula units, Ti₁₅GaO₃₁Cl", "r²SCAN+rVV10": -5.7, "PBEsol": -1.0, "LDA": -10.6, "HSE06": 17.0}, {"member": "n = 1 in 8 formula units, Ti₇GaO₁₅Cl", "r²SCAN+rVV10": 5.7, "PBEsol": 10.7, "LDA": 0.2, "HSE06": 32.0}, {"member": "n = 2 in 8 formula units, Ti₆Ga₂O₁₄Cl₂", "note": "The α-PbO₂-type cell is partly rebuilt, since its framework has 1 bond that the ideal phase lacks.", "r²SCAN+rVV10": 16.9, "PBEsol": 17.5, "LDA": 1.7, "HSE06": 37.8}], "agreement": {"margin": 1.5, "all methods": {"on_each_member's_sign": {"agree": 2, "disagree": 1, "too_close_to_tell": 1}, "on_each_pair's_order": {"agree": 5, "disagree": 0, "too_close_to_tell": 1}}, "PBEsol against r²SCAN+rVV10": {"on_each_member's_sign": {"agree": 3, "disagree": 0, "too_close_to_tell": 1}, "on_each_pair's_order": {"agree": 6, "disagree": 0}, "mean_difference": 3.63, "mean_absolute_difference_as_percent_of_the_mean_size": 26.4, "mean_absolute_difference_in_changes_between_members_as_percent_of_their_mean_size": 9.7}, "LDA against r²SCAN+rVV10": {"on_each_member's_sign": {"agree": 3, "disagree": 0, "too_close_to_tell": 1}, "on_each_pair's_order": {"agree": 5, "disagree": 0, "too_close_to_tell": 1}, "mean_difference": -6.87, "mean_absolute_difference_as_percent_of_the_mean_size": 50.1, "mean_absolute_difference_in_changes_between_members_as_percent_of_their_mean_size": 28.5}, "HSE06 against r²SCAN+rVV10": {"on_each_member's_sign": {"agree": 3, "disagree": 1}, "on_each_pair's_order": {"agree": 6, "disagree": 0}, "mean_difference": 22.6, "mean_absolute_difference_as_percent_of_the_mean_size": 164.5, "mean_absolute_difference_in_changes_between_members_as_percent_of_their_mean_size": 13.7}}}]}